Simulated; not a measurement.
{"formula": "C2H6K3O8P", "space_group": "P-1", "property": "surface energy and band edges", "of": {"face": "(0 1 0)", "termination": "O, with K at 0.36 Å beneath it as cut"}, "method": {"name": "r²SCAN+rVV10 on a slab, with HSE06 for the band edges that are marked so", "program": "dft", "known_error": "In our tests on ten faces, ionisation energies were on average 0.4 eV off in HSE06 and 0.8 in r²SCAN, and up to 1.1 and 1.7 too low (MgO), and seven faces' affinities 0.3 and 0.4 eV off on average, and up to 0.9 and 1.2; the surface energy is untested."}, "notes": ["The band edges are the crystal's own, and leave out the face's states in the gap.", "The cut isn't flat, but goes round some atoms.", "The cut breaks 9.2 K–O (2.68 to 2.73 Å) bonds per nm², besides 6.1 H···O (1.75 to 1.88 Å) hydrogen bonds, for the two new faces together.", "The slab is bare and stoichiometric. A learned potential (PET-OMat) chose its cut and starting positions, from which r²SCAN+rVV10 relaxed it, with its middle held. A reconstruction may have been missed.", "The remaining notes are on the crystal's structure and ground state.", "The gap in r²SCAN+rVV10 is typically 20 to 30% too narrow, by our tests."], "caution": "Some of these results are doubtful; see the notes after them.", "values": {"surface_energy_J_per_m2": 0.41, "ionisation_energy_eV": 6.4, "electron_affinity_eV": 0.99, "ionisation_energy_hse06_eV": 7.23, "electron_affinity_hse06_eV": 0.56, "gap_at_face_eV": 4.72, "filled_surface_states_above_valence_top_eV": 0.69, "tensile_surface_stress_averaged_over_directions_N_per_m": 0.3, "outer_atoms_move_out_from_slab_middle_A": {"O": -0.11}}, "structure": {"cell": {"a": 7.179, "b": 7.369, "c": 9.238, "alpha": 86.38, "beta": 79.73, "gamma": 81.03}, "sites": [["K", "2i", 0.0545, 0.1338, 0.1643], ["K", "2i", 0.2937, 0.4645, 0.7727], ["K", "2i", 0.4179, 0.9995, 0.794], ["H", "2i", 0.0565, 0.8789, 0.4227], ["H", "2i", 0.1119, 0.6383, 0.4291], ["H", "2i", 0.227, 0.3333, 0.325], ["H", "2i", 0.3093, 0.3494, 0.0725], ["H", "2i", 0.3467, 0.2299, 0.4411], ["H", "2i", 0.4735, 0.7219, 0.9885], ["C", "2i", 0.1734, 0.7653, 0.3967], ["C", "2i", 0.3234, 0.7744, 0.4926], ["P", "2i", 0.1282, 0.6881, 0.1341], ["O", "2i", 0.0673, 0.1957, 0.8472], ["O", "2i", 0.1205, 0.4867, 0.1806], ["O", "2i", 0.2475, 0.7164, 0.983], ["O", "2i", 0.2519, 0.768, 0.2436], ["O", "2i", 0.2593, 0.7916, 0.6275], ["O", "2i", 0.2658, 0.2127, 0.3689], ["O", "2i", 0.3941, 0.2532, 0.0132], ["O", "2i", 0.4973, 0.7589, 0.4339]], "relaxed_in": "r²SCAN+rVV10", "starting_structure": "a measured one from the Crystallography Open Database", "slab": {"atoms": 120, "thickness_A": 21.8, "surface_cell": {"a": 7.18, "b": 9.24, "gamma": 100.3}}}, "ground_state": {"method": "r²SCAN+rVV10", "program": "dft", "energy_above_hull_meV_per_atom": 66, "magnetic_order": "none"}, "notes_on_the_results": {"notes": ["Relaxing moves H atoms by up to 1.3 Å, so the values are of a face that has rearranged, and may no longer end as it was cut.", "Another cut of this face gives 0.39 J/m²."]}, "run_times": {"this_property": ["The learned potential PET-OMat, first guess at the structure, which DFT may not use (40 atoms): 16 s on 4 vCPUs (AMD EPYC).", "The learned potential PET-OMat, screening and relaxations of candidate slabs, 4 runs: from 4.3 min (at most 128 atoms, 1 face) to 33 min (at most 128 atoms, 12 faces) on 16 vCPUs (AMD EPYC), summing to 56 min.", "r²SCAN+rVV10 relaxation in a fixed cell, 12 runs (cell with vacuum): from 55 s (80 atoms, 6 k-points, 11 steps) to 2.8 min (200 atoms, 4 k-points, 11 steps) on 16 vCPUs, summing to 19 min.", "r²SCAN+rVV10 single point, 20 runs: from 9 s (40 atoms, 36 k-points) to 71 s (200 atoms, 6 k-points, cell with vacuum) on 16 vCPUs (AMD EPYC), summing to 11 min.", "r²SCAN+rVV10 single point with band energies, 8 runs: from 7 s (40 atoms, 12 k-points, bands at 1 k-point) to 3.0 min (200 atoms, 6 k-points, bands at 14 k-points, cell with vacuum) on 16 vCPUs (AMD EPYC), summing to 11 min.", "HSE06 single point with band energies (40 atoms, 12 k-points, bands at 1 k-point): 19 s on 16 vCPUs (AMD EPYC).", "HSE06 single point, 5 runs (4 k-points, cell with vacuum): from 63 s (80 atoms) to 3.3 min (120 atoms) on 16 vCPUs (AMD EPYC), summing to 7.8 min.", "Together these used 28 vCPU-hours.", "These runs were for 6 cuts of its faces together."]}}